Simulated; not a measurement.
{"formula": "ZnCr2O6", "space_group": "C2/m", "property": "magnetic ordering temperature, exchange couplings and magnons", "method": {"name": "r²SCAN+U (U = 1 eV on Cr) fit to collinear orders' energies, with a classical Monte Carlo", "program": "The DFT code and UppASD 6.0.2", "known_error": "On oxides and fluorides with a U it was mostly too low, and came within a quarter of the measured ordering temperature for 7 of 9 in our first test but only 1 of 11 in a second, where it gave 0.1 to 2 times the measured one, and it was far too high for a ferromagnetic iodide."}, "notes": ["The couplings are from the energies of collinear orders, with the relaxed crystal held. 20 runs were made, in cells of up to 18 atoms. The k-meshes have 80 to 192 points.", "The magnons are from linear spin-wave theory without anisotropy.", "The Curie–Weiss temperature is much rougher than an ordering temperature, and can have the wrong sign where couplings compete.", "A coupling's neighbours are the number of such pairs that an atom of its first site has, on average.", "With the same couplings, quantum spins S would have mean-field and Curie–Weiss temperatures (S + 1)/S times as large as these classical ones.", "With a U the couplings and magnons may still be too strong. Classical spins order too low, which can hide that in the temperature.", "The remaining notes are on the crystal's structure and ground state.", "r²SCAN+U can choose the wrong magnetic order, or give one to a crystal that really has none."], "values": {"neel_temperature_K": 71, "mean_field_temperature_K": 114, "curie_weiss_temperature_K": 74, "model_keeps_the_order": true, "magnon_bandwidth_meV": 88, "fastest_magnon_speed_km_per_s": 10, "slowest_magnon_speed_km_per_s": 2.8, "mean_spins_with_what_they_induce_μB": {"Cr": 1.0}, "chief_couplings": [{"pair": "Cr–Cr", "distance_Å": 2.99, "neighbours": 2, "spins": "parallel", "J_meV": 3.83}, {"pair": "Cr–Cr", "distance_Å": 3.53, "neighbours": 2, "spins": "parallel", "J_meV": 6.93}, {"pair": "Cr–Cr", "distance_Å": 4.57, "neighbours": 2, "spins": "opposed", "J_meV": 0.65}, {"pair": "Cr–Cr", "distance_Å": 5.17, "neighbours": 4, "spins": "parallel", "J_meV": 0.68}, {"pair": "Cr–Cr", "distance_Å": 5.88, "neighbours": 1, "spins": "opposed", "J_meV": -5.52}, {"pair": "Cr–Cr", "distance_Å": 6.86, "neighbours": 2, "spins": "opposed", "J_meV": -0.49}]}, "structure": {"cell": {"a": 9.72, "b": 3.531, "c": 6.616, "beta": 101.97}, "sites": [["Zn", "2a", 0, 0, 0], ["Cr", "4i", 0.2409, 0, 0.679], ["O", "4i", 0.093, 0, 0.7484], ["O", "4i", 0.227, 0, 0.3866], ["O", "4i", 0.3802, 0, 0.8833]], "relaxed_in": "r²SCAN+U (U = 1 eV on Cr)", "starting_structure": "a calculated one from the Alexandria database"}, "ground_state": {"method": "r²SCAN+U", "program": "dft", "energy_above_hull_meV_per_atom": 122, "magnetic_order": "antiferromagnetic"}, "notes_on_the_results": {"notes": ["They are fitted to E = −Σ J e·e over pairs of unit vectors, so a positive J favours parallel spins. There are 10 couplings, out to 7.5 Å, which take in those of longer bonds. Of the couplings, 4 are too small to tell from none, and taken as none. The fit has no separate term for 7 bonds within that reach, the shortest at 5.82 Å, so their couplings are either missing or taken in by others. The fit misses the energies by 0.07 meV per spin, where those energies span 24 meV per spin.", "All of one atom's couplings add up to: Cr +29.4 meV. In such a sum each counts as positive where it favours this order. In the model, parallel spins lie 5.2 meV per spin above this order, with the structure held.", "In the model this order is stable against every small turn, so no spiral, canting or other order lies lower.", "The remaining notes are on the crystal's structure and ground state.", "In our tests on oxides of tetravalent or pentavalent Cr, so narrow a gap in r²SCAN with a U was typically a quarter of HSE06's. So it may be several times too narrow, though the only one that we could set against measurement was too wide."]}, "run_times": {"this_property": ["r²SCAN+U single point, 18 runs (18 atoms, spin-polarised): from 4 s to 63 s (both of those: 80 k-points) on 16 vCPUs, summing to 5.3 min.", "r²SCAN+U single point, 2 runs (9 atoms, 192 k-points, spin-polarised): 32 to 48 s each on 4 vCPUs (Intel Xeon).", "UppASD, classical Heisenberg Monte Carlo temperature scan with the model's ground state and spin waves (4 spins and 26 couplings per cell, supercells of some thousands of spins): 20 s on 16 vCPUs (AMD EPYC).", "Together these used 95 vCPU-minutes."]}}